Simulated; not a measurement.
{"formula": "Tl2Cu2ThTe4", "space_group": "C2/m", "property": "relaxed structure and formation energy", "method": {"name": "r²SCAN+rVV10", "program": "our DFT code"}, "notes": ["The values with spin–orbit coupling rest on a further run, with no atom moved. All the others leave it out. In our tests on ThN and ThTe, the coupling raised the formation energy by 0.01 eV per atom in our DFT code, but by 0.06 and 0.03 in VASP.", "The hull is built from a list of measured and predicted phases of these elements, in the same method. Most of those were relaxed by a learned potential and then loosely by DFT, which in a few left the potential's cell as it was.", "In our tests the cohesive energies of 22 transition metals missed by 0.4 eV per atom on average, and a compound carries its elements' errors in proportion.", "In our tests the cohesive energies of Th to Cm missed by up to 1 eV per atom.", "Without spin–orbit coupling, which lowers free atoms of Tl, Pb, Bi and Po, the cohesive energy is too high.", "A label such as Te1 counts that element's sites, in the structure's order.", "The formation energy is relative to hcp Tl, fcc Cu, fcc Th and trigonal Te.", "Our list of phases has no other structure of this formula, so none was compared.", "Thorium has no stable isotope, so this crystal is radioactive.", "r²SCAN+rVV10 puts Cu's and Ag's filled d levels too high, so such a compound's gap is typically 0.6 to 1.1 eV too narrow, and can close."], "caution": "Some of these results are doubtful; see the notes after them.", "structure": {"cell": {"a": 15.745, "b": 4.329, "c": 8.372, "beta": 109.65}, "sites": [["Tl", "4i", 0.1382, 0, 0.5631], ["Cu", "4i", 0.3147, 0, 0.0034], ["Th", "2a", 0, 0, 0], ["Te", "4i", 0.2071, 0, 0.1919], ["Te", "4i", 0.4738, 0, 0.2468]], "relaxed_in": "r²SCAN+rVV10", "before_relaxation": {"source": "a calculated one from the Alexandria database", "space_group": "C2/m", "cell": {"a": 15.876, "b": 4.382, "c": 8.503, "beta": 109.02}, "sites": [["Tl", "4i", 0.1398, 0, 0.5722], ["Cu", "4i", 0.3187, 0, 0.0054], ["Th", "2a", 0, 0, 0], ["Te", "4i", 0.2053, 0, 0.1873], ["Te", "4i", 0.4758, 0, 0.2456]]}}, "values": {"formation_energy_eV_per_atom": -0.634, "energy_above_hull_meV_per_atom": 15, "cohesive_energy_eV_per_atom": 3.89, "band_gap_eV": 0.67, "gap_is_direct": true, "least_direct_gap_eV": 0.67, "density_g_per_cm3": 7.9, "volume_Å3_per_atom": 29.85, "magnetic_order": "none", "formation_energy_with_spin_orbit_eV_per_atom": -0.6, "band_gap_with_spin_orbit_eV": 0.61, "least_direct_gap_with_spin_orbit_eV": 0.62, "dimensions_of_bonding": 3, "is_polar": false, "nearest_neighbours_Å": {"Cu–Te": 2.64, "Th–Te": 3.11, "Tl–Te": 3.39}, "neighbours": {"Tl": "7 Te at 3.39 to 3.71 Å", "Cu": "4 Te (1 at 2.64, 2 at 2.66 and 1 at 2.68 Å) and 2 Cu at 2.96 Å [CuTe₄ tetrahedron, angles 100 to 113°]", "Th": "6 Te at 3.11 Å [ThTe₆ octahedron]", "Te1": "3 Cu (2 at 2.66 and 1 at 2.68 Å), 1 Th at 3.11 Å and 3 Tl (2 at 3.39 and 1 at 3.62 Å)", "Te2": "1 Cu at 2.64 Å, 2 Th at 3.11 Å and 4 Tl (2 at 3.50 and 2 at 3.71 Å)"}, "shortest_distances_of_other_pairs_Å": {"Cu–Th": 3.64, "Tl–Cu": 3.8}, "lowest_mixture_of_other_formulas": [{"formula": "TlCuThTe3", "space_group": "Cmcm", "share_of_atoms": 0.667, "formation_energy_eV_per_atom": -0.865, "structure_is_from": "OQMD"}, {"formula": "TlCu2Te2", "space_group": "I4/mmm", "share_of_atoms": 0.159, "formation_energy_eV_per_atom": -0.184, "structure_is_from": "the Materials Project"}, {"formula": "Tl5Te3", "space_group": "I4/mcm", "share_of_atoms": 0.127, "formation_energy_eV_per_atom": -0.338, "structure_is_from": "the Materials Project"}, {"formula": "Cu", "share_of_atoms": 0.048}], "energy_above_that_mixture_meV_per_atom": 15}, "notes_on_the_results": {"notes": ["DFT reaches this structure both by itself and after a learned potential has taken the relaxation's first steps. No distortion of lower symmetry was looked for, except any that an order of spins or orbitals brings, so the crystal may be unstable against one.", "With a gap as narrow as this crystal's, r²SCAN+rVV10 can put the wrong valley lowest, as it does in Ge.", "Through its 7 Te, Tl shares faces with 3 Tl and 1 Th, edges with 4 Tl, 3 Cu and 1 Th, and corners with 7 Cu and 6 Th. Through its 4 Te, Cu shares edges with 3 Tl, 2 Cu and 2 Th, and corners with 7 Tl, 2 Cu (Cu–Te–Cu 109°) and 1 Th. Through its 6 Te, Th shares faces with 2 Tl, edges with 2 Tl, 4 Cu and 2 Th, and corners with 12 Tl and 2 Cu.", "No moments survive from a start with parallel spins.", "The band gap is direct, at Γ.", "Spin–orbit coupling changes the gap by at most a third, and on average narrows the direct gaps by under a third of the least one, so the bands are taken not to be inverted by it."], "on_the_method": {"known_error": "On compounds with a large volume per atom in our tests, it missed measured formation enthalpies by 0.06 eV per atom and volumes by 1.7% on average. Its competing phases and elements may have used any of our builds. Put on one zero, their energies agreed within 0.13 meV per atom in nine of ten, but about one magnetic run in fifty ended in another state."}}, "run_times": {"relaxation_and_ground_state": ["The learned potential PET-MAD, first guess at the structure, which DFT may not use (9 atoms): 21 s on 4 vCPUs (AMD EPYC).", "Our DFT code, r²SCAN+rVV10 single point, 3 runs (9 atoms): from 7 s (60 k-points) to 11 s (36 k-points, spin-polarised) on 4 vCPUs (AMD EPYC), summing to 29 s.", "Our DFT code, r²SCAN+rVV10 single point, 2 runs (9 atoms, 192 k-points): 10 to 13 s each on 16 vCPUs (Intel Xeon).", "Our DFT code, r²SCAN+rVV10 relaxation, 4 runs (9 atoms): from 7 s (36 k-points, 4 steps) to 12 s (36 k-points, 5 steps) on 16 vCPUs, summing to 39 s.", "Our DFT code, r²SCAN+rVV10 single point with band energies (9 atoms, 96 k-points, bands at 138 k-points): 18 s on 16 vCPUs (Intel Xeon).", "Our DFT code, r²SCAN+rVV10 single point with band energies (9 atoms, 96 k-points, bands at 24 k-points): 33 s on 4 vCPUs (Intel Xeon).", "Our DFT code, r²SCAN+rVV10+SOC single point with band energies, 2 runs (9 atoms, 60 k-points): 13 s (bands at 9 k-points) and 25 s (with a search for the band edges over many further k-points) on 16 vCPUs (Intel Xeon).", "Together these used 37 vCPU-minutes."]}}